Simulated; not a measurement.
{"formula": "Sr2IrPt3As4", "space_group": "P-4m2", "property": "electric field gradients and quadrupole couplings", "method": {"name": "r²SCAN", "program": "dft", "known_error": "These runs use the DFT code's usual PAW data, as the ground state did."}, "notes": ["The gradients are for atoms at rest. Vzz is the tensor's principal value of largest size. A coupling is the size of eQVzz/h, for the isotope's tabulated quadrupole moment Q (Stone, IAEA, INDC(NDS)-0833, 2021). A site's number counts its element's sites in the structure's order.", "Spin–orbit coupling is left out, which can move the gradients at and beside Ir and Pt. In our tests it moved some heavy elements' by next to nothing, and Bi's in Bi₂Se₃ by over half.", "The gradients are those of the magnetic state, whose order, uneven filling of the orbitals or slight distortion can give a site a gradient or an asymmetry that the structure's symmetry forbids. Where it makes a site's atoms differ, the largest is given. An NQR line leaves out the hyperfine field of that order, which would split it.", "The gradient at Ir depends on how its open d shell is filled, which spin–orbit coupling, left out here, can change. In our tests on four salts of Fe with nearly degenerate d orbitals, the splittings were mostly 1.6 to 3 times too large."], "caution": "Some of these results are doubtful; see the notes after them.", "structure": {"cell": {"a": 4.44, "c": 9.998}, "sites": [["Sr", "2g", 0, 0.5, 0.2539], ["Ir", "1a", 0, 0, 0], ["Pt", "1b", 0.5, 0.5, 0], ["Pt", "2g", 0, 0.5, 0.621], ["As", "1c", 0.5, 0.5, 0.5], ["As", "1d", 0, 0, 0.5], ["As", "2g", 0, 0.5, 0.8723]], "relaxed_in": "r²SCAN", "starting_structure": "a calculated one from the Alexandria database"}, "values": {"sites": {"Sr": {"Vzz_1e21_V_per_m2": 0.37, "asymmetry": 0.66, "isotope": "87Sr", "quadrupole_coupling_size_MHz": 2.74, "highest_NQR_line_MHz": 0.439}, "Ir": {"Vzz_1e21_V_per_m2": -8.07, "asymmetry": 0.0, "Vzz_axis": "along c", "isotope": "191Ir", "quadrupole_coupling_size_MHz": 159, "highest_NQR_line_MHz": 79.6}, "Pt1": {"Vzz_1e21_V_per_m2": null}, "Pt2": {"Vzz_1e21_V_per_m2": null}, "As1": {"Vzz_1e21_V_per_m2": -9.0, "asymmetry": 0.0, "isotope": "75As", "quadrupole_coupling_size_MHz": 67.7, "highest_NQR_line_MHz": 33.9}, "As2": {"Vzz_1e21_V_per_m2": -8.78, "asymmetry": 0.0, "isotope": "75As", "quadrupole_coupling_size_MHz": 66.0, "highest_NQR_line_MHz": 33.0}, "As3": {"Vzz_1e21_V_per_m2": 2.09, "asymmetry": 0.91, "isotope": "75As", "quadrupole_coupling_size_MHz": 15.7, "highest_NQR_line_MHz": 8.88}}}, "ground_state": {"method": "r²SCAN", "program": "dft", "energy_above_hull_meV_per_atom": 130, "magnetic_order": "ferromagnetic", "kind_of_order_is_decided_in_this_method": false}, "notes_on_the_results": {"notes": ["In 10²¹ V/m², Vzz comes out as +3.77 (asymmetry 0.00) at Pt1 and −0.55 (asymmetry 0.16) at Pt2. That isn't given as a value, since it's what is left of large parts that cancel, on which our codes have disagreed.", "By Löwdin's projections in the DFT code, Ir's d orbitals hold 8.14 electrons, and dxy + dx²−y² − (dxz + dyz)/2 − dz² is −0.19, with z along the axis of Vzz. These counts move charge from anions to cations, so they compare only between sites with like neighbours, and to about 0.03 electron. A positive imbalance makes Vzz more positive, but uneven p orbitals, which aren't counted, often outweigh it.", "The gradient at Ir is less sure than the known error says.", "At Sr, As1, As2 and As3, a coarser mesh of k-points may change the gradient by up to a quarter, or by 0.04 × 10²¹ V/m² where it is small.", "Where the asymmetry is near 1, Vzz's sign and axis say little.", "The remaining notes are on the crystal's structure and ground state.", "The magnetic order is undecided, since the lowest states are too close to rank with confidence. DFT often gives a metal weak moments that the real one lacks, so this one's may not be real.", "Spin–orbit coupling takes the ground state's largest spin moment from 0.29 to 0.15 μB."]}, "run_times": {"this_property": ["r²SCAN single point with electric field gradients (10 atoms, 2,028 k-points, spin-polarised): 3.2 min on 16 vCPUs (Intel Xeon).", "r²SCAN single point with electric field gradients on a coarser k-mesh as a check (10 atoms, 968 k-points, spin-polarised): 4.2 min on 4 vCPUs (Intel Xeon).", "r²SCAN single point (10 atoms, 512 k-points, spin-polarised): 29 s on 16 vCPUs (AMD EPYC).", "Together these used 75 vCPU-minutes."]}}